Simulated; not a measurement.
{"title": "Selective deposition: Mo(CO)₆ [hexacarbonylmolybdenum] on a layer of the inhibitor aniline on bare W(110)", "layer": {"each_molecule_binds_by": "aniline → C₆H₆N* + ½ H₂", "molecules_in_the_full_cell": 4, "molecules_per_nm2": 2.7, "note": "The layer is taken as given here, whether or not it would form and last at a process's temperature."}, "notation": "A star marks what is bound to the surface, and an inhibitor's group is written as its formula in square brackets.", "series": [{"series": "Selective deposition: Mo(CO)₆ [hexacarbonylmolybdenum] on a layer of aniline on each surface", "what_changes": "the surface"}, {"series": "Selective deposition: each precursor on a layer of aniline on bare W(110)", "what_changes": "the precursor"}, {"series": "Selective deposition: Mo(CO)₆ [hexacarbonylmolybdenum] on a layer of each inhibitor on bare W(110)", "what_changes": "the inhibitor"}], "method": {"slab": "The slab was cut from the bulk crystal, with 4 atomic layers. The lowest 2 are held at the bulk's places. Its pattern was then repeated in a wider cell. Learned potentials proposed the layer's packing. For this record DFT relaxed all but the 42 held atoms of the slab's 136 (W₈₄C₂₄H₂₄N₄), in a periodic cell of 12.94 by 12.94 Å at 118° (1.48 nm²) that is 27.5 Å high. Those atoms and that height are the full layer's.", "dft": "Plane-wave PAW DFT, with a cutoff of 540 eV (around which the plane waves fade out), a 2×2 mesh of k-points shifted from Γ by 0.5 and 0.5 of a step, Gaussian smearing of 0.2 eV and a dipole correction. Each gas is one molecule in a box, at the same cutoff. Structures were converged on r²SCAN+rVV10's own forces, to 0.05 eV/Å, or at worst 0.1, unless a doubt says otherwise, by our optimiser, in which a learned potential only chooses the next point. Each energy is then a single point with a search for lower electronic states, magnetic ones included. The values in optB88-vdW and rev-vdW-DF2 are such single points on r²SCAN+rVV10's structures, and not those methods' own minima or saddles.", "search": "The structures were proposed by the potential PET-MAD (PET-MAD-S 1.6, learned from r²SCAN without spin), with D3(BJ) added. For binding, the whole precursor was dropped on the layer from up to 32 starts, and the lowest were briefly annealed with the layer. A reaction's own start counts as bound too, unless the potential's way in to it has a hump that would hinder it. A lower start behind such a hump is noted, or listed as a reaction if it binds by over 1.8 eV. Each search's energies count from the lowest, in DFT, of a few forms of the layer alone, among them any lower one that it had itself made. These reactions were searched, unless a note says otherwise: the sort that is fastest on the clean face and up to two others, at the roomiest places that the layer leaves, and the likeliest of a few sorts of attack on the inhibitor. For each, the precursor was lowered into the layer from up to 32 starts, held with its bonds half made, and annealed. The lowest structures were climbed to saddles, or scanned along those bonds. Where the top was low, the precursor was also drawn back out by stages, to look for a higher point on its way in. DFT then converged the best path's top and its products, but didn't follow the path between them. A saddle has a negative curvature in DFT along the reacting bonds, and may have soft unstable motions besides. Where none was reached, the top is a structure that springs held, without the springs' energy, which can lie above or below the true saddle. Where the way in has a top too, the values are for the one whose free energy at 500 K is estimated to be higher, and each rate takes whichever is higher by its own method and temperature. On one way in or more, any CO or NO that lay side-on on its own metal, clear of the surface, was straightened and relaxed again. A second learned potential also annealed some of the best structures, and its structure is used where DFT found that clearly lower. A lower pose or path, or another reaction altogether, may exist.", "states": "All of these are r²SCAN+rVV10's, unless a key names another method. An atom's number is its place in the cell, and a bonded neighbour is any atom within about 1.3 times the sum of the covalent radii, which at a saddle can be a mere contact. Energies count from the surface before the step, with any arriving gas far away. The dipole is the whole cell's, and is positive where its positive end is on top. The room above a site is the mean distance to the inhibitors' nearest heavy atom from points 1.5, 3 and 4.5 Å above it, each counted up to 6 Å. Positions are those of the precursor and the atoms that hold it, with the vacuum along +z.", "rates": "Rates are by transition-state theory, from each named method's energies on r²SCAN+rVV10's structures, with a value for each temperature. The spread is the range of the methods' logarithms. rev-vdW-DF2 and optB88-vdW are close kin, so their agreement shows little. Gases are ideal, with their translation, rigid rotation, symmetry number and spin. Estimated vibrations come from a rule of ours, which turns a gas's rigid motions into soft vibrations and is fitted to calculated ones, so their prefactors are only typical ones. On 919 calculated states, most of them outside that fit, it misses the free energy's thermal part by 12% on average (about 13-fold in a rate at 280 °C), and by far more with bulky ligands, so it's shifted to match a like calculated state where there is one. For a bulky precursor that is bonded or reacting on an insulator's layer, that shift instead comes from fits of ours to how tightly its structure is held, made on about 4,000 calculated states. With each face left out in turn, they miss those states' thermal part by 5% on average (about threefold in a rate at 250 °C). They're less sure in the most crowded states, and at a top that is no saddle. On a conductor's layer the same fits are used, and are less sure, since they were made on insulators. They're corrected there by half of their mean miss on the clean face, for that precursor or else for others. Every site is taken to cover 0.2 nm², to match the calculated one, to ignore its neighbours and to trap each molecule that strikes it while it's empty. Desorption follows from that by detailed balance. “At once” marks a constant over kT/h, about 10¹³ s⁻¹, where this theory fails and no spread is given. A reaction's rate is how fast an unreacted site is converted for good, if that were its only reaction. A product can fall back until its by-product leaves, or until a further step uses it up, which is assumed to take a second. Only the time that a site spends unreacted is counted, so a rate can exceed that step's. A reaction with no barrier, whose product lies below the bound molecule, is taken straight from the gas, with no wait as that molecule, so its rate is an upper limit. The rate includes the wait for a molecule, so it can't exceed the collisions, and methods that all reach that limit may still differ on the barrier. Tunnelling, other conformers and a weakly bound molecule's free gliding are left out, so the spread isn't the whole error. These are single steps on an ideal face, and not rates of growth."}, "known_errors": ["This method's transition states missed our check against measurements: r²SCAN+rVV10 put 18 of 19, mostly of small molecules on silicon and metals, lower against the gas than experiments do, and was off by 0.38 eV on average (76% of their mean size, or 3.7 decades in a rate at 250 °C), and rev-vdW-DF2 by 0.30 eV (59%). A second check judged r²SCAN+rVV10's mean errors by pass marks that we fixed beforehand. Its measurements are mostly of small molecules, and its desorptions mostly of weakly bound ones, near 200 K. The 55 free-energy barriers to desorption from metals were 22% off, mostly too high, which passes, but is no better than guessing one value for all (rev-vdW-DF2 was 30% off, mostly too low, and misses). Without Au and Ag r²SCAN+rVV10's error is 32%, which would miss. The 31 on bare oxides and graphite were 18% off, which passes (rev-vdW-DF2 was 29% off, and misses). The 20 prefactors of desorption were 1.5 decades off, mostly too high, which only just passes, but is no better than guessing one value for all. The 16 free-energy barriers to a first reaction on metals were 26% off, mostly too low, which misses (rev-vdW-DF2 was 26% off, mostly too low, and misses). The 14 free-energy barriers to a layer's decomposition on metals were 51% off, mostly too high, which misses, and is no better than guessing one value for all (rev-vdW-DF2 was 50% off, and misses). The worst was four times too high, in a perfect layer that left its fragments no free site, and 3 more layers gave no value. The 10 chances that a precursor reacts at a collision were 4.2 decades off, too high in 8, which misses, and is no better than guessing one value for all (rev-vdW-DF2 was 4.0 decades off, too high in 8, and misses). About half of those references are our estimates from the dose that saturates a face, whereas the calculation is for its best site. The 12 chances that H₂ or CH₄ reacts at a collision with a metal were 1.6 decades off, too high in 12, which passes (rev-vdW-DF2 was 1.0 decades off, too high in 10, and passes). The 43 full layers' densities were 27% off, which misses. On metals the outcome was right for 42 of 43 molecules that react on heating, and 18 of 27 that leave whole, which misses. Another 5 of its slowest cases hadn't ended. No rate was checked for a precursor of Mo, Ru or Hf, on a native oxide, or for any precursor on a layer.", "The layer is one packing in a small periodic cell, on an ideal slab, and a missing molecule repeats in every cell. A real layer has a range of gaps, and boundaries and dirt, and can spread aside to make room. A co-reactant can also change it, as by hydrolysing a silane's remaining ligands. So these numbers don't say whether a real film grows. No barrier in a layer has been checked against a measurement.", "Forty cases on layers were searched again, from another seed and with twice the effort. In r²SCAN+rVV10, 76 bound states moved by 0.06 eV on average (5% of the binding), and three were lower by 0.2 to 0.9 eV. 126 reactions' tops moved by 0.15 eV (13% of their mean distance from the gas's level): 12 were lower by 0.2 to 1.3 eV, and 14 higher by 0.2 to 1.0. So the fastest rate at 250 °C moved over a hundredfold on 17 of 75 faces. Both searches share their potentials and their rules for sites, and can miss the same path.", "Outside the rates, energies are electronic ones, extrapolated to no smearing, with no zero-point, thermal or entropy terms and no spin–orbit coupling. They hold for this slab and coverage, and the slab's size wasn't varied for this case.", "These are calculated steps on ideal slabs, and no forecast of whether or where a film grows, even where the methods agree. A rule that we built on such steps called 22 of 50 published cases of selective deposition rightly (44%), where always saying “no selectivity” gets 25."], "on_the_full_layer": {"the_layer_alone": {"room_above_the_roomiest_site_Å": 2.6, "work_function_eV": 3.13, "dipole_e_Å": 1.58}, "binding": {"value": {"quantity": "adsorption energy of the whole precursor, which is negative where it binds", "eV": {"r²SCAN+rVV10": -0.63, "optB88-vdW": -0.71, "rev-vdW-DF2": -0.5}, "agreement": "The slab's 3 methods with dispersion agree on the sign, and span 0.21 eV, or 33% of r²SCAN+rVV10's value."}, "held_by": "no bond or hydrogen bond, going by distances", "shortest_distances_Å": {"its O to an inhibitor's H": 2.49}, "height_of_its_Mo_above_the_undisturbed_layer's_highest_heavy_atom_Å": 1.6, "bader_charge_of_the_bound_molecule_e": -0.06}, "reactions": [{"sort": "scission of its Mo–CO bond", "equation": "Mo(CO)₆ → Mo(CO)₅* + CO*"}], "not_searched": ["No attack on the inhibitor was searched, since none of the usual sorts suits it and this precursor."], "rates": {"celsius": [150, 250, 350], "gas_pressure_Pa": 10, "log10_collisions_with_a_site_per_second": [4.2, 4.2, 4.1], "the_whole_molecule": {"vibrations": "estimated", "entropy_of_adsorption_J_per_mol_K_at_250_C_and_1_bar": -162, "desorption": {"log10_prefactor_per_second_at_250_C": 16.4, "arrhenius_activation_energy_eV_at_250_C": {"r²SCAN+rVV10": 0.51, "rev-vdW-DF2": 0.38, "optB88-vdW": 0.6}, "log10_rate_constant_per_second": {"r²SCAN+rVV10": [10.3, 11.5, 12.3], "rev-vdW-DF2": [11.8, 12.7, "at once"], "optB88-vdW": [9.3, 10.7, 11.6], "spread": [2.5, 2.0, null]}}, "log10_share_of_sites_taken_if_it_did_not_react": {"r²SCAN+rVV10": [-6.1, -7.3, -8.1], "rev-vdW-DF2": [-7.6, -8.6, -9.2], "optB88-vdW": [-5.1, -6.5, -7.5], "spread": [2.5, 2.1, 1.7]}}, "reactions": [{"equation": "Mo(CO)₆ → Mo(CO)₅* + CO*"}]}}, "on_the_layer_with_one_molecule_missing": {"the_layer_alone": {"room_above_the_roomiest_site_Å": 4.0, "work_function_eV": 3.25, "dipole_e_Å": 1.47}, "binding": {"value": {"quantity": "adsorption energy of the whole precursor, which is negative where it binds", "eV": {"r²SCAN+rVV10": -0.6, "optB88-vdW": -0.66, "rev-vdW-DF2": -0.47}, "agreement": "The slab's 3 methods with dispersion agree on the sign, and span 0.19 eV, or 32% of r²SCAN+rVV10's value."}, "held_by": "bonding of its O to the face's W", "shortest_distances_Å": {"its O to the face's W": 2.25}, "height_of_its_Mo_above_the_undisturbed_layer's_highest_heavy_atom_Å": 2.9, "bader_charge_of_the_bound_molecule_e": -0.28}, "reactions": [{"sort": "scission of its Mo–CO bond", "equation": "Mo(CO)₆ → Mo(CO)₅* + CO*", "outcome": "No barrier to the change of bonds was calculated, since in the learned potential this path's top lay over 0.4 eV under the gas, and the precursor didn't stay whole at its start.", "values": [{"quantity": "reaction energy with all the products on the surface, from the layer and the gas apart", "eV": {"r²SCAN+rVV10": -4.47, "optB88-vdW": -3.66, "rev-vdW-DF2": -3.72}, "agreement": "The slab's 3 methods with dispersion agree on the sign, and span 0.81 eV, or 18% of r²SCAN+rVV10's value."}], "states": [{"state": "the products on the surface", "energy_eV": -4.47, "lengths_Å": {"Mo124–C127": 3.36, "Mo124–W77": 3.64, "C127–W76": 2.34}, "height_of_its_Mo_above_the_undisturbed_layer's_highest_heavy_atom_Å": 0.8, "bonded_neighbours_Å": {"W76": "C127 2.34, 10 W at 2.66 to 3.21", "W77": "C127 1.97, 10 W at 2.71 to 3.21", "Mo124": "C129 1.91, C125 1.93, C133 1.95, C135 2.45, C131 2.54, O136 2.32, O132 2.40", "C127": "O128 1.20, W77 1.97, W76 2.34"}, "bader_charges_e": {"W76": 0.23, "W77": 0.34, "Mo124": 1.39, "C127": 0.36}, "work_function_eV": 4.64, "dipole_e_Å": 0.33}], "positions_Å": {"the products on the surface": "W65 15.02 6.57 12.65; W66 12.35 8.27 12.63; W76 10.28 1.65 12.62; W77 10.02 4.36 12.75; W78 9.81 7.12 12.71; W82 12.47 5.52 12.70; Mo124 11.07 5.97 15.83; C125 9.44 5.15 16.47; O126 8.55 4.59 16.97; C127 9.90 3.20 14.34; O128 9.99 2.42 15.24; C129 11.84 4.33 16.46; O130 12.31 3.39 16.97; C131 10.14 7.90 14.47; O132 10.31 8.23 15.62; C133 11.31 6.49 17.70; O134 11.46 6.75 18.81; C135 12.94 6.50 14.34; O136 13.16 6.92 15.47"}, "notes_on_the_results": {"doubts": ["Bonds that the equation doesn't show have changed in the products on the surface (Mo124–C131 parted), and its energy includes that."]}}], "not_searched": ["No further reaction was searched, since in the learned potential the precursor reacts freely with the face itself."], "rates": {"celsius": [150, 250, 350], "gas_pressure_Pa": 10, "log10_collisions_with_a_site_per_second": [4.2, 4.2, 4.1], "the_whole_molecule": {"vibrations": "estimated", "entropy_of_adsorption_J_per_mol_K_at_250_C_and_1_bar": -170, "desorption": {"log10_prefactor_per_second_at_250_C": 16.8, "arrhenius_activation_energy_eV_at_250_C": {"r²SCAN+rVV10": 0.57, "rev-vdW-DF2": 0.43, "optB88-vdW": 0.63}, "log10_rate_constant_per_second": {"r²SCAN+rVV10": [10.0, 11.3, 12.2], "rev-vdW-DF2": [11.7, 12.7, "at once"], "optB88-vdW": [9.3, 10.8, 11.7], "spread": [2.4, 1.9, null]}}, "log10_share_of_sites_taken_if_it_did_not_react": {"r²SCAN+rVV10": [-5.8, -7.2, -8.1], "rev-vdW-DF2": [-7.5, -8.5, -9.2], "optB88-vdW": [-5.1, -6.6, -7.6], "spread": [2.4, 1.9, 1.6]}}, "reactions": [{"equation": "Mo(CO)₆ → Mo(CO)₅* + CO*", "note": "No barrier was found on the path to its product, so its rate is an upper limit.", "vibrations": "estimated", "log10_chance_that_a_colliding_molecule_reacts_before_it_leaves": {"r²SCAN+rVV10": [0.0, 0.0, 0.0], "rev-vdW-DF2": [0.0, 0.0, 0.0], "optB88-vdW": [0.0, 0.0, 0.0], "spread": [0.0, 0.0, 0.0]}, "log10_rate_per_site_per_second": {"r²SCAN+rVV10": [4.2, 4.2, 4.1], "rev-vdW-DF2": [4.2, 4.2, 4.1], "optB88-vdW": [4.2, 4.2, 4.1], "spread": [0.0, 0.0, 0.0]}}]}}, "run_times": ["annealing of the layer with the learned potential PET-MAD and D3(BJ), 2 runs (123 to 136 atoms): 211 to 296 s each on 16 vCPUs (AMD EPYC, Intel Xeon).", "search for the precursor's poses on the layer with the learned potential PET-MAD and D3(BJ), 2 runs (136 to 149 atoms): 630 to 935 s each on 16 vCPUs (AMD EPYC).", "search for the precursor's reaction in the layer with the learned potential PET-MAD and D3(BJ), 3 runs (136 to 149 atoms): 2,738 to 3,779 s each on 16 vCPUs (AMD EPYC).", "r²SCAN+rVV10 relaxation of a molecule in the DFT code, with the learned potential PET-MAD choosing the steps (13 atoms): 85 s on 8 vCPUs (AMD EPYC).", "r²SCAN+rVV10 single point of a molecule in the DFT code, with a search for lower electronic states (13 atoms): 46 s on 8 vCPUs (AMD EPYC).", "r²SCAN+rVV10 relaxation, with the learned potential PET-MAD choosing the steps, 8 runs (123 to 149 atoms): 91 to 1,528 s each on 16 vCPUs (AMD EPYC, Intel Xeon).", "anneals by molecular dynamics, and relaxations with a learned potential, and not DFT, 2 runs (136 to 149 atoms): 65 to 110 s each on one shared H100.", "r²SCAN+rVV10 single point, with a search for lower electronic states, 7 runs (123 to 149 atoms): 900 to 2,100 s each on 16 vCPUs (AMD EPYC, Intel Xeon).", "r²SCAN+rVV10 held relaxation, with the learned potential PET-MAD choosing the steps (149 atoms): 511 s on 16 vCPUs (AMD EPYC).", "rev-vdW-DF2 single point, with a search for lower electronic states, 7 runs (123 to 149 atoms): 545 to 1,642 s each on 16 vCPUs (AMD EPYC, Intel Xeon).", "optB88-vdW single point, with a search for lower electronic states, 7 runs (123 to 149 atoms): 610 to 1,867 s each on 16 vCPUs (Intel Xeon).", "rev-vdW-DF2 single point of a molecule in the DFT code, with a search for lower electronic states (13 atoms): 25 s on 8 vCPUs (AMD EPYC).", "optB88-vdW single point of a molecule in the DFT code, with a search for lower electronic states (13 atoms): 25 s on 8 vCPUs (AMD EPYC)."]}